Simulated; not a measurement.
{"formula": "GdCo2SiC", "space_group": "Cmcm", "property": "electric field gradients and quadrupole couplings", "method": {"name": "r²SCAN", "program": "dft", "known_error": "In our tests on 74 crystals, none a known magnet or with a U, 83 quadrupole couplings lay typically 10% from the measured ones, but small ones can be far off, and in four salts with nearly degenerate d orbitals Fe's Mössbauer splittings were mostly 1.6 to 3 times too large."}, "notes": ["The gradients are for atoms at rest. Vzz is the tensor's principal value of largest size. A coupling is the size of eQVzz/h, for the isotope's tabulated quadrupole moment Q (Stone, IAEA, INDC(NDS)-0833, 2021).", "Spin–orbit coupling is left out, which can move the gradients at and beside Gd. In our tests it moved some heavy elements' by next to nothing, and Bi's in Bi₂Se₃ by over half.", "The gradient at Gd is less sure than the known error says: in our tests on three metals, Gd's was 0.4 to 1.6 times the measured one.", "The gradients are those of the magnetic state, whose order, uneven filling of the orbitals or slight distortion can give a site a gradient or an asymmetry that the structure's symmetry forbids. Where it makes a site's atoms differ, the largest is given. An NQR line leaves out the hyperfine field of that order, which would split it.", "The remaining notes are on the crystal's structure and ground state.", "r²SCAN can choose the wrong magnetic order in a metal."], "caution": "Some of these results are doubtful; see the notes after them.", "structure": {"cell": {"a": 3.745, "b": 10.427, "c": 6.684}, "sites": [["Gd", "4c", 0, 0.4469, 0.25], ["Co", "8f", 0, 0.1637, 0.0567], ["Si", "4c", 0, 0.7268, 0.25], ["C", "4a", 0, 0, 0]], "relaxed_in": "r²SCAN", "starting_structure": "a guess, made by putting other elements into another crystal's structure, and relaxing or resizing it with learned potentials"}, "values": {"sites": {"Gd": {"Vzz_1e21_V_per_m2": -7.13, "asymmetry": 0.57, "isotope": "155Gd", "quadrupole_coupling_size_MHz": 219, "highest_NQR_line_MHz": 115}, "Co": {"Vzz_1e21_V_per_m2": 4.29, "asymmetry": 0.23, "Vzz_axis": "towards a neighbouring C", "isotope": "59Co", "quadrupole_coupling_size_MHz": 43.6, "highest_NQR_line_MHz": 9.29}, "Si": {"Vzz_1e21_V_per_m2": 2.25, "asymmetry": 0.19}, "C": {"Vzz_1e21_V_per_m2": -2.9, "asymmetry": 0.48}}}, "ground_state": {"method": "r²SCAN", "program": "dft", "energy_above_hull_meV_per_atom": 0, "magnetic_order": "antiferromagnetic"}, "notes_on_the_results": {"notes": ["By Löwdin's projections, Co's d orbitals hold 7.86 electrons, and dxy + dx²−y² − (dxz + dyz)/2 − dz² is +0.34, with z along the axis of Vzz. These counts move charge from anions to cations, so they compare only between sites with like neighbours, and to about 0.03 electron. A positive imbalance makes Vzz more positive, but uneven p orbitals, which aren't counted, often outweigh it.", "At Gd, Si and C, a coarser mesh of k-points may change the gradient by up to a quarter, or by 0.04 × 10²¹ V/m² where it is small."]}, "run_times": {"this_property": ["r²SCAN single point with electric field gradients, 2 runs (10 atoms, spin-polarised): 3.2 min (1,470 k-points) and 9.5 min (3,072 k-points) on 16 vCPUs (Intel Xeon).", "r²SCAN single point (10 atoms, 800 k-points, spin-polarised): 1.8 min on 16 vCPUs (Intel Xeon).", "Together these used 3.9 vCPU-hours."]}}